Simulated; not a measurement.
{"material": "amorphous TiO₂", "defect": "Fe in place of Ti", "method": "These results are calculated by density functional theory, in the hybrid HSE06 unless a key names another functional. The film is modelled by 6 periodic cells, with no surface, which were chosen from 8 for a low energy and a wide gap. First the learned potential PET-MAD-S 1.6 quenched them from the melt at about 50 K/ps, with springs to keep hot anions from pairing. r²SCAN then aged each by keeping whichever of over 100 local disturbances lowered it, and r²SCAN+rVV10 relaxed it to zero stress. Plain r²SCAN then relaxed its atoms once more. Each site is a random Ti atom of a cell. The film only relaxes about the defect, and isn't melted or annealed with it, so an impurity that was there during growth may be bonded otherwise. Our plane-wave PAW DFT code relaxed each charge at fixed volume and spin, first in r²SCAN (500 eV) from distorted starts and from the neighbouring charges' structures, and then in HSE06 (450 eV) from the best of those, and at some sites also from the bond that two holes make in the cell with nothing added, at Γ. Spin–orbit coupling and zero-point motion are left out. Charged cells have Kumagai and Oba's correction, and vertical levels that of Gake et al., both in our own code, with the film's dielectric constants from perturbation theory in r²SCAN, at Γ in one to three of its cells. A carrier that is trapped away from the defect gets a point charge of its own, even in a neutral cell. Where such a neutral has one pair and no spin, the defect's point charge is shifted by the dipole of the ions' moves. With a distant carrier the correction is rough, and can be off by more than the error stated below.", "known_error": "In our tests, mostly on vacancies, H and main-group guests in oxides and nitrides, a site's thermodynamic level in HSE06 moved by 0.05 eV in VASP at the same structures (root mean square), by 0.2 in a cell four times as large, and by 0.2 with 60% more starts, which moved a mean of six sites by 0.1. Most hardly moved, and a few by 1 eV or more. Those starts moved HSE06's vertical levels by 0.4 eV, and formation energies in both HSE06 and r²SCAN by 0.2, apart from two sites in Si₃N₄. Where we compared them, HSE06's gaps of such cells lay from about 1.5 eV under measured ones (SiO₂ and AlN) to about 1 over (Nb₂O₅), so whether a level near an edge is in a real film's gap isn't settled.", "check_against_measurements": "In HSE06, eleven vertical levels in amorphous oxides were 0.9 eV from measured absorption, photoemission and detrapping energies (root mean square), which misses our bar of 0.6, though an absorption also has the attraction that these leave out. The error in a change was 1.2 eV, against 2.1 for predicting none. HSE06's thermodynamic levels in two silicate glasses failed against redox potentials in melts: under 80% of pairs were in order, and changes were worse than predicting none. A melt compensates each charge and these cells don't, and the errors follow the defect's charge, by about 1 eV for each unit.", "definitions": "A level is the Fermi level at which two relaxed charges are equal in energy, whatever barrier lies between them. A vertical level keeps the atoms of its first charge, and has no attraction between electron and hole. Each method's edges are its own highest filled and lowest empty levels of the same cell with nothing added. They can be tail states, and they and the film's own traps can lie on the miscoordinated atoms that a fast quench leaves. U is the level at which a charge gains an electron less that at which it loses one. It is given only at sites where every carrier is on or beside the defect, and the spin on the Fe changes in both steps with no bond between anions made or broken, so its mean needn't be the difference of the mean levels. A carrier counts as spread if under about half of it lies in a sphere of 15 atoms' volume. So small a cell can't hold a shallow, hydrogen-like state. A state with no unpaired electron is spin-restricted. Each method has its own state of each charge, which is the lowest that it found before any correction, except that one with a spread carrier has to be 0.7 eV lower to count, and one with a carrier trapped elsewhere 0.5 eV. Charges that weren't tried can be lower, as the film itself can trap further carriers. A bond is any contact within 0.45 Å of the covalent radii's sum that no third atom bridges at over 80°. But two cations, or two anions, that have two N or O neighbours in common count as bonded only if they share a filled orbital near the gap. Formation energies have the Fermi level at the method's own valence edge, and exchange atoms with bcc Fe and ω-Ti. They leave out what the glass itself gained, where undoing the defect shows a gain. If the Fe held all the change, its formal valence would be the charge plus 4. An atom's spin or share is that in its Voronoi cell. Where a state lists contacts between the film's cations, two that have an N or O neighbour in common appear only if they share a filled orbital near the gap. A real bond can be missing from that list.", "charges_tried": ["+1", "0", "−1", "−2", "−3"], "site": "6 of 6", "place_angstrom": [2.78, 3.29, 3.62], "bonds_of_the_Ti_that_was_there_in_r2scan": "O at 1.88, O at 1.90, O at 1.92, O at 1.98, O at 1.99, O at 2.13 Å", "the_host_cells_atoms_by_number_of_bonds_in_r2scan": {"O": {"2": 15, "3": 45, "4": 12}, "Ti": {"5": 8, "6": 23, "7": 5}}, "structure_before_relaxing_made_from_the_r2scan_host": {"lattice_angstrom": [[10.582, -0.169, -0.152], [-0.168, 10.951, 0.12], [-0.153, 0.122, 10.548]], "positions_angstrom": {"O1": [-0.01, 3.15, 8.22], "O2": [9.37, 5.27, 8.88], "O3": [4.66, -0.02, 1.69], "O4": [3.52, 3.83, 6.7], "O5": [1.16, 2.45, 2.52], "O6": [7.96, 3.39, 7.78], "O7": [9.93, 7.89, 6.51], "O8": [0.43, 7.26, 8.75], "O9": [1.83, 9.92, 9.15], "O10": [1.32, 9.81, 6.56], "O11": [4.61, 10.17, 10.16], "O12": [5.74, 5.97, 4.16], "O13": [5.62, 3.78, 8.56], "O14": [8.03, 3.57, 0.27], "O15": [0.67, 0.61, 4.63], "O16": [9.16, 1.46, 3.09], "O17": [7.42, 1.65, 5.21], "O18": [1.47, 5.74, 0.22], "O19": [4.72, 2.76, 0.78], "O20": [10.18, -0.33, 0.87], "O21": [1.76, 2.77, 5.14], "O22": [5.36, 8.09, 8.54], "O23": [0.26, 4.29, 3.61], "O24": [9.64, 9.71, 8.53], "O25": [5.68, 10.99, 4.35], "O26": [4.63, 3.5, 3.89], "O27": [6.1, 4.71, 1.46], "O28": [6.47, 1.17, 0.17], "O29": [2.71, 4.11, 1.88], "O30": [10.23, 8.82, 3.35], "O31": [8.55, 1.42, 9.38], "O32": [7.33, 10.29, 2.22], "O33": [3.77, 10.02, 7.43], "O34": [6.11, 7.77, 0.71], "O35": [7.59, 6.44, 2.45], "O36": [2.42, 8.8, 2.45], "O37": [0.41, 1.0, 9.59], "O38": [1.6, 11.02, 2.26], "O39": [7.51, 7.66, 5.13], "O40": [1.88, 4.78, 8.23], "O41": [8.64, 7.13, 0.03], "O42": [3.81, 5.35, 9.89], "O43": [2.73, 7.62, 7.74], "O44": [9.64, 6.5, 4.27], "O45": [8.19, 5.31, 6.35], "O46": [0.36, 5.3, 6.32], "O47": [4.0, 1.53, 8.75], "O48": [7.36, 9.68, 10.12], "O49": [9.75, 5.23, 1.09], "O50": [1.84, 1.57, 7.21], "O51": [6.51, 9.68, 6.74], "O52": [2.88, 5.04, 4.55], "O53": [3.11, 10.13, 4.9], "O54": [6.7, 5.86, 9.69], "O55": [5.56, 5.92, 6.8], "O56": [6.58, 1.99, 2.82], "O57": [8.51, 10.13, 4.84], "O58": [3.34, 1.38, 3.77], "O59": [4.65, 8.32, 5.73], "O60": [1.79, 7.45, 5.09], "O61": [7.66, 7.31, 7.89], "O62": [5.93, 3.48, 5.94], "O63": [0.57, 8.12, 0.8], "O64": [5.29, 8.68, 2.81], "O65": [2.96, 7.82, 10.3], "O66": [0.15, 3.09, 0.41], "O67": [2.66, 1.29, 0.13], "O68": [7.97, 4.11, 4.16], "O69": [9.87, 2.75, 5.64], "O70": [4.68, 1.25, 6.09], "O71": [1.31, 6.26, 2.64], "O72": [4.0, 6.35, 1.9], "Ti73": [6.78, 5.05, 8.0], "Ti74": [7.83, 5.43, 0.76], "Ti75": [2.17, 0.76, 5.47], "Ti76": [6.95, 7.91, 9.56], "Ti77": [10.16, 6.58, 10.28], "Ti78": [2.37, 7.3, 1.41], "Ti79": [5.65, 1.98, 4.56], "Ti80": [6.58, 2.72, 1.18], "Ti81": [0.74, 4.36, 1.75], "Ti82": [4.63, 4.91, 5.28], "Ti83": [11.09, 9.3, 1.92], "Ti84": [7.84, 5.87, 4.22], "Ti85": [0.95, 1.36, 0.87], "Ti86": [4.27, 4.63, 0.94], "Ti87": [-0.04, 2.32, 4.13], "Ti88": [3.79, 9.01, 8.99], "Ti89": [0.86, 6.01, 4.39], "Ti90": [5.02, 10.27, 5.98], "Ti91": [7.78, 0.33, 3.63], "Ti92": [4.69, 2.73, 7.41], "Ti93": [8.13, 3.26, 5.85], "Ti94": [9.2, 3.14, 9.23], "Ti95": [3.24, 10.59, 3.04], "Ti96": [9.7, 6.07, 7.18], "Ti97": [6.29, 7.83, 6.63], "Ti98": [9.21, 8.47, 4.88], "Ti99": [4.68, 1.02, -0.04], "Ti100": [2.35, 6.23, 9.11], "Ti101": [1.21, 3.59, 6.98], "Ti102": [0.48, 9.05, 8.02], "Ti103": [9.09, -0.21, 9.76], "Ti104": [2.06, 0.79, 8.9], "Ti105": [2.75, 8.54, 6.1], "Ti106": [5.65, 6.99, 2.47], "Ti107": [5.99, 9.63, 1.24], "Fe108": [2.78, 3.29, 3.62]}}, "gap_in_hse06_ev": 4.19, "gap_in_r2scan_ev": 2.93, "levels": [{"charges": "+1/0", "above_valence_edge_in_hse06_ev": 2.46, "below_conduction_edge_in_hse06_ev": 1.73, "above_valence_edge_in_r2scan_ev": 0.81, "notes_on_hse06": ["Here a carrier lies mainly on the film's atoms beyond the defect's first neighbours at charge +1, in a trap that the film has anyway or that the defect made."]}, {"charges": "0/−1", "above_valence_edge_in_hse06_ev": 1.08, "below_conduction_edge_in_hse06_ev": 3.1, "above_valence_edge_in_r2scan_ev": 1.04}, {"charges": "−1/−2", "above_valence_edge_in_hse06_ev": 3.21, "below_conduction_edge_in_hse06_ev": 0.98, "above_valence_edge_in_r2scan_ev": 2.59}, {"charges": "−2/−3", "above_valence_edge_in_hse06_ev": 3.59, "below_conduction_edge_in_hse06_ev": 0.6, "above_valence_edge_in_r2scan_ev": 3.0, "notes_on_hse06": ["Here a carrier lies mainly on the film's atoms beyond the defect's first neighbours at charge −3, in a trap that the film has anyway or that the defect made."]}, {"charges": "+1/−1", "above_valence_edge_in_hse06_ev": 1.77, "below_conduction_edge_in_hse06_ev": 2.42, "above_valence_edge_in_r2scan_ev": 0.92, "notes_on_hse06": ["Here a carrier lies mainly on the film's atoms beyond the defect's first neighbours at charge +1, in a trap that the film has anyway or that the defect made."]}], "vertical_levels": [{"from_charge": "0", "to_charge": "−1", "above_valence_edge_in_hse06_ev": 2.44, "below_conduction_edge_in_hse06_ev": 1.74}, {"from_charge": "−1", "to_charge": "−2", "above_valence_edge_in_hse06_ev": 4.06, "below_conduction_edge_in_hse06_ev": 0.12}, {"from_charge": "−2", "to_charge": "−1", "above_valence_edge_in_hse06_ev": 2.36, "below_conduction_edge_in_hse06_ev": 1.82}], "u_by_charge_in_hse06_ev": {"−1": 2.12}, "states_in_hse06": [{"charge": "+1", "unpaired_electrons": 5, "carriers": "some trapped elsewhere in the film", "lowest_of_the_charges_tried_at_fermi_levels": "below 1.77 eV", "formation_energy_in_r2scan_ev": 5.25, "correction_included_in_hse06_ev": 0.09, "bonds_of_the_added_Fe": "O at 1.91, O at 1.94, O at 1.94, O at 1.96, O at 2.19, O at 2.25 Å", "new_bonds_between_anions": ["O6–O13 at 1.42 Å"], "atoms_with_most_spin": [{"atom": "Fe108", "spin": 4.23}, {"atom": "O26", "spin": 0.14, "from_the_added_atom_angstrom": 1.9, "bonds": "Ti at 1.91, Fe at 1.91, Ti at 1.92 Å"}, {"atom": "O21", "spin": 0.13, "from_the_added_atom_angstrom": 1.9, "bonds": "Fe at 1.94, Ti at 2.02, Ti at 2.10, Ti at 2.12 Å"}, {"atom": "O58", "spin": 0.13, "from_the_added_atom_angstrom": 2.0, "bonds": "Ti at 1.89, Fe at 1.96, Ti at 2.10, Ti at 2.60 Å"}], "trapped_pairs": [{"what": "two holes, in a new bond", "mainly_on": [{"atom": "O6", "from_the_added_atom_angstrom": 6.5, "bonds": "O at 1.42, Ti at 1.99, Ti at 2.27, Ti at 2.35 Å"}, {"atom": "O13", "from_the_added_atom_angstrom": 6.0, "bonds": "O at 1.42, Ti at 1.99, Ti at 2.08 Å"}]}], "other_minima": [{"uncorrected_energy_over_this_in_hse06_ev": 1.4, "unpaired_electrons": 5, "carriers": "on or beside the defect"}, {"uncorrected_energy_over_this_in_hse06_ev": 1.6, "unpaired_electrons": 3}, {"uncorrected_energy_over_this_in_hse06_ev": 1.92, "unpaired_electrons": 5}, {"uncorrected_energy_over_this_in_hse06_ev": 1.96, "unpaired_electrons": 5}, {"uncorrected_energy_over_this_in_hse06_ev": 2.02, "unpaired_electrons": 1}, {"uncorrected_energy_over_this_in_hse06_ev": 2.07, "unpaired_electrons": 3, "carriers": "on or beside the defect"}, {"uncorrected_energy_over_this_in_hse06_ev": 2.22, "unpaired_electrons": 3, "carriers": "on or beside the defect"}, {"uncorrected_energy_over_this_in_hse06_ev": 2.57, "unpaired_electrons": 1, "carriers": "on or beside the defect"}, {"uncorrected_energy_over_this_in_hse06_ev": 3.02, "unpaired_electrons": 1, "carriers": "on or beside the defect"}], "unpaired_electrons_tried_in_either_method": [1, 3, 5], "starts": {"HSE06": 11, "r²SCAN": 20}, "largest_force_ev_per_angstrom": 0.02, "relaxed_positions_of_atoms_that_moved_over_0.15_angstrom": {"O1": [-0.34, 3.25, 8.11], "O4": [3.76, 3.9, 6.8], "O6": [7.56, 3.47, 7.98], "O13": [6.23, 3.52, 8.46], "O40": [1.75, 4.7, 8.18], "O42": [3.77, 5.23, 9.8], "O45": [8.33, 5.26, 6.41], "O52": [2.9, 5.16, 4.65], "O55": [5.71, 5.91, 6.84], "Ti73": [7.04, 5.38, 8.01], "Ti89": [1.22, 5.92, 4.42], "Ti93": [8.12, 3.32, 5.7], "Ti94": [9.24, 3.16, 9.48], "Ti96": [9.88, 6.04, 7.17], "Ti101": [0.99, 3.49, 6.96], "Ti107": [5.91, 9.65, 1.38]}}, {"charge": "0", "unpaired_electrons": 4, "carriers": "on or beside the defect", "formation_energy_in_r2scan_ev": 6.06, "bonds_of_the_added_Fe": "O at 1.79, O at 1.79, O at 1.84, O at 1.85, O at 1.97 Å", "atoms_with_most_spin": [{"atom": "Fe108", "spin": 3.46}, {"atom": "O21", "spin": 0.16, "from_the_added_atom_angstrom": 2.0, "bonds": "Fe at 1.97, Ti at 2.09, Ti at 2.10, Ti at 2.12 Å"}, {"atom": "O58", "spin": 0.15, "from_the_added_atom_angstrom": 1.8, "bonds": "Fe at 1.79, Ti at 1.99, Ti at 2.13, Ti at 2.58 Å"}], "other_minima": [{"uncorrected_energy_over_this_in_hse06_ev": 0.62, "unpaired_electrons": 4, "carriers": "some trapped elsewhere in the film"}, {"uncorrected_energy_over_this_in_hse06_ev": 1.76, "unpaired_electrons": 4}], "unpaired_electrons_tried_in_either_method": [0, 2, 4], "starts": {"HSE06": 3, "r²SCAN": 15}, "largest_force_ev_per_angstrom": 0.04, "relaxed_positions_of_atoms_that_moved_over_0.15_angstrom": {"O26": [4.41, 3.47, 3.97], "O52": [2.9, 5.47, 4.87], "O60": [1.59, 7.65, 5.07], "Ti89": [1.06, 6.04, 4.47], "Ti95": [3.19, 10.42, 2.98], "Fe108": [2.82, 2.92, 3.36]}}, {"charge": "−1", "unpaired_electrons": 5, "carriers": "on or beside the defect", "lowest_of_the_charges_tried_at_fermi_levels": "above 1.77 eV and below 3.21 eV", "formation_energy_in_r2scan_ev": 7.1, "correction_included_in_hse06_ev": 0.04, "bonds_of_the_added_Fe": "O at 1.91, O at 1.93, O at 1.94, O at 1.97, O at 2.20, O at 2.21 Å", "atoms_with_most_spin": [{"atom": "Fe108", "spin": 4.23}, {"atom": "O26", "spin": 0.14, "from_the_added_atom_angstrom": 1.9, "bonds": "Ti at 1.91, Fe at 1.91, Ti at 1.92 Å"}, {"atom": "O21", "spin": 0.12, "from_the_added_atom_angstrom": 1.9, "bonds": "Fe at 1.93, Ti at 2.04, Ti at 2.07, Ti at 2.09 Å"}, {"atom": "O29", "spin": 0.12, "from_the_added_atom_angstrom": 1.9, "bonds": "Ti at 1.87, Fe at 1.94, Ti at 1.96 Å"}], "unpaired_electrons_tried_in_either_method": [1, 3, 5], "starts": {"HSE06": 1, "r²SCAN": 12}, "largest_force_ev_per_angstrom": 0.016, "relaxed_positions_of_atoms_that_moved_over_0.15_angstrom": {"O52": [2.86, 5.16, 4.64], "Ti89": [1.08, 5.96, 4.41]}}, {"charge": "−2", "unpaired_electrons": 4, "carriers": "on or beside the defect", "lowest_of_the_charges_tried_at_fermi_levels": "above 3.21 eV and below 3.59 eV", "formation_energy_in_r2scan_ev": 9.68, "correction_included_in_hse06_ev": 0.14, "bonds_of_the_added_Fe": "O at 1.96, O at 1.98, O at 2.02, O at 2.04, O at 2.23 Å", "atoms_with_most_spin": [{"atom": "Fe108", "spin": 3.66}], "unpaired_electrons_tried_in_either_method": [0, 2, 4], "starts": {"HSE06": 1, "r²SCAN": 11}, "largest_force_ev_per_angstrom": 0.033, "relaxed_positions_of_atoms_that_moved_over_0.15_angstrom": {"O5": [1.01, 2.45, 2.45], "O26": [4.72, 3.51, 4.05], "O29": [2.66, 4.09, 1.72], "O52": [2.89, 5.27, 4.74], "O60": [1.69, 7.56, 5.08], "O61": [7.68, 7.48, 7.9], "O62": [5.96, 3.47, 6.1], "Ti73": [6.7, 4.91, 8.01], "Ti89": [1.17, 5.91, 4.44], "Ti94": [9.35, 3.16, 9.22], "Fe108": [2.85, 3.2, 3.46]}}, {"charge": "−3", "unpaired_electrons": 5, "carriers": "some trapped elsewhere in the film", "lowest_of_the_charges_tried_at_fermi_levels": "above 3.59 eV", "formation_energy_in_r2scan_ev": 12.69, "correction_included_in_hse06_ev": 0.31, "bonds_of_the_added_Fe": "O at 1.96, O at 1.98, O at 2.00, O at 2.02, O at 2.20 Å", "atoms_with_most_spin": [{"atom": "Fe108", "spin": 3.65}, {"atom": "Ti101", "spin": 0.84, "from_the_added_atom_angstrom": 3.8, "bonds": "O at 1.94, O at 2.00, O at 2.03, O at 2.13, O at 2.18, O at 2.20, O at 2.34 Å"}], "other_minima": [{"uncorrected_energy_over_this_in_hse06_ev": 0.0, "unpaired_electrons": 3}, {"uncorrected_energy_over_this_in_hse06_ev": 0.5, "unpaired_electrons": 3}], "unpaired_electrons_tried_in_either_method": [1, 3, 5], "starts": {"HSE06": 4, "r²SCAN": 12}, "largest_force_ev_per_angstrom": 0.024, "relaxed_positions_of_atoms_that_moved_over_0.15_angstrom": {"O5": [1.01, 2.43, 2.45], "O14": [8.0, 3.58, 0.43], "O26": [4.7, 3.51, 4.04], "O29": [2.65, 4.1, 1.72], "O52": [2.85, 5.26, 4.78], "O58": [3.33, 1.21, 3.73], "O60": [1.69, 7.57, 5.06], "O61": [7.68, 7.46, 7.91], "Ti73": [6.71, 4.92, 8.01], "Ti89": [1.15, 5.92, 4.44], "Ti94": [9.39, 3.18, 9.19], "Ti101": [1.32, 3.57, 6.82], "Fe108": [2.87, 3.13, 3.4]}}]}